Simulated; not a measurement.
{"film": "amorphous silicon oxycarbide with 9% C and no H", "guest": "Ti", "method": "Plane-wave PAW DFT in our DFT code, at Γ, in fixed periodic cells with one added atom of the guest. Many starts were proposed by a learned potential, and r²SCAN found every structure here, with a cutoff of 330 eV, coarse grids and a held total spin. Energies are single points at those structures, with a free spin and the program's search for lower electronic states, in r²SCAN, r²SCAN+rVV10 and PBEsol at 570 eV, and in HSE06 and DD-PBE0 at 510 eV. (The cutoffs are smooth, and the program's warnings quote their upper ends, 10% higher.) Another method may prefer another site, spin or path than r²SCAN's. DD-PBE0 is PBE0 with 1/ε∞ of exact exchange, here 0.39. A full shell with a wide gap was tested for a magnetic state only in r²SCAN. There is no spin–orbit coupling, and no thermal or zero-point term. A cell's highest filled and lowest empty Kohn–Sham levels are given where they lie at the guest, shifted for its images, which can put them outside the gap.", "cells": "The film is modelled by 5 periodic cells, with no surface, which were chosen from 12 for a low energy and a wide gap. Each was built from chosen groups, with no dangling bond, by Wooten, Winer and Weaire's bond switching on our own rough springs, at a chosen 2.3 g/cm³, so its chemistry is assumed, and a deposited film has more defects. The learned potential PET-MAD-S 1.6 then relaxed each, with or without a brief anneal, and kept whichever of 50 or more local disturbances lowered it, and r²SCAN+rVV10 relaxed it to zero stress. This record uses 3 of them.", "check_against_measurements": "We found no measured energy of solution or charge level to check these against. Ten ions' bonds in silica, two silicate glasses and As₂Se₃ were a mean of 3.7% from those in X-ray absorption, and mostly too long, which missed our mark of 3%. The measured ions have compensating charges nearby, which these lack, and six are in a glass of another composition.", "known_errors": "Cells scatter by a median 0.14 eV, and in 10 trials another seed's first search moved the stablest energy by a mean of 0.15 eV (each about 6% of a typical one), and at worst by 0.65 eV. In cells four times as large, 9 energies at charge +1 moved by a mean of 0.02 eV (about 1%), 16 at +2 by 0.10 eV (2%), and 10 at higher charges by 0.25 eV (5%), and at worst by 0.53 eV. About a tenth of charged sites have a potential that is centred away from the guest, and can be further off. VASP's r²SCAN, at the same structures, differed from 21 energies of solution by a mean of 0.04 eV (1.5%). A search twice as hard found a site over 0.1 eV lower for 16 of 81 charges, and ended that much higher for 3. Real films have rarer and deeper sites, and other defects, than a few small cells do, and their density may differ.", "film_alone": {"atoms_in_a_cell": {"Si": 42, "C": 10, "O": 64}, "density_g_per_cm3": 2.38, "r²SCAN_permittivity_at_Γ_as_a_median_of_three_cells": {"static": 4.67, "optical": 2.57}, "gap_at_Γ_eV": {"r²SCAN": 5.34, "r²SCAN+rVV10": 5.29, "PBEsol": 4.69, "HSE06": 6.15, "DD-PBE0": 8.11}}, "definitions": "An energy of solution is that of moving one atom from its own crystal (hcp Ti, relaxed in each semilocal method on a dense mesh), or from the vacuum, to the lowest site found in a cell. Any electrons go to or from the middle of that method's gap. A real contact sets another Fermi level, and each eV higher adds the charge × 1 eV, so a negative energy needn't mean that the metal dissolves. A charge is the whole cell's, and needn't be the guest's oxidation state. Its images are corrected by Kumagai and Oba's scheme. Charges from 0 to +3 were tried. A learned potential relaxed over 100 starts in a cell, in its voids and its bonds, and at each charge r²SCAN relaxed the lowest few and some others. The guest replaces no atom, so a slow reaction with the film could end lower. A charge has values only if r²SCAN leaves no loose electron, hole or spin in the film in at least half of the cells, though the film's own bonds may take up or give a pair of electrons. A level under 0 or over the gap lies in a band. Two of the film's atoms count as bonded up to 0.33 Å over their covalent radii's sum, unless both are Si, Ge, B or P and they share two or more N, O or C neighbours. A bond is listed as broken or made only if their distance also changes by over 0.5 Å, and a metal's contacts with metals, Si or Ge aren't listed.", "stablest_charge_at_mid-gap": {"r²SCAN": "0", "r²SCAN+rVV10": "0", "PBEsol": "+1", "HSE06": "+1", "DD-PBE0": "+1"}, "its_mean_energy_of_solution_eV": {"from_its_crystal": {"r²SCAN": 0.2, "r²SCAN+rVV10": 0.18, "PBEsol": 0.75}, "from_the_free_atom": {"r²SCAN": -4.44, "r²SCAN+rVV10": -4.69, "PBEsol": -5.08, "HSE06": -4.16, "DD-PBE0": -3.98}}, "references'_moments_μB": {"the_free_atom": {"r²SCAN": 4.0, "r²SCAN+rVV10": 4.0, "PBEsol": 4.0, "HSE06": 2.0, "DD-PBE0": 2.0}}, "mean_charge_levels_over_the_valence_edge_eV": {"r²SCAN": {"+3/+2": 0.51, "+2/+1": 1.7, "+1/0": 2.52}, "r²SCAN+rVV10": {"+3/+2": 0.49, "+2/+1": 1.69, "+1/0": 2.57}, "PBEsol": {"+3/+2": 0.78, "+2/+1": 1.12, "+1/0": 2.41}, "HSE06": {"+3/+2": 1.01, "+2/+1": 2.45, "+1/0": 3.11}, "DD-PBE0": {"+3/+2": 1.81, "+2/+1": 3.79, "+1/0": 4.28}}, "methods_agree_on": {"the_stablest_charge": false, "the_sign_from_its_crystal": true, "the_sign_from_the_free_atom": true}, "by_charge": {"0": {"mean_from_its_crystal_eV": {"r²SCAN": 0.2, "r²SCAN+rVV10": 0.18, "PBEsol": 0.81}, "mean_from_the_free_atom_eV": {"r²SCAN": -4.44, "r²SCAN+rVV10": -4.69, "PBEsol": -5.01, "HSE06": -4.12, "DD-PBE0": -3.76}, "r²SCAN_lowest_sites": {"cell 1": {"from_its_crystal_eV": 0.74, "film's_bonds_changed": {"broken": {"Si–O": 2}, "made": {"Si–Si": 1}}, "neighbours_Å": "O 1.85, O 1.85, O 2.14", "guest's_Bader_charge_e": 1.47, "cell's_moment_μB": 2.0, "guest's_Hirshfeld_moment_μB": 1.73, "highest_filled_level": {"over_the_film's_valence_edge_eV": 3.79, "share_on_the_guest": 0.84}, "lowest_empty_level": {"over_the_film's_valence_edge_eV": 5.34, "share_on_the_guest": 0.74}, "atoms_within_3.6_Å_of_the_guest_xyz": "O -1.34 -0.82 0.98; O 1.55 0.28 0.97; O -1.31 1.11 -1.28; Si -1.71 2.56 -0.51; Si 2.02 0.00 2.48; O -0.31 3.21 -0.02; Si -2.09 -0.77 2.39; Si -2.16 0.33 -2.48; O -2.53 2.04 0.77"}, "cell 2": {"from_its_crystal_eV": -0.21, "film's_bonds_changed": {"broken": {"Si–O": 4, "Si–C": 2}, "made": {"Si–Si": 1, "Si–O": 2}}, "neighbours_Å": "O 1.78, O 1.80, O 2.11, C 2.33, Si 2.52", "guest's_Bader_charge_e": 1.85, "cell's_moment_μB": 0, "highest_filled_level": {"over_the_film's_valence_edge_eV": 1.51, "share_on_the_guest": 0.35}, "lowest_empty_level": {"over_the_film's_valence_edge_eV": 3.78, "share_on_the_guest": 0.67}, "atoms_within_3.6_Å_of_the_guest_xyz": "O -1.46 -0.83 -0.59; O -0.71 1.59 0.46; O 1.84 -0.14 1.02; C 1.67 -0.62 -1.51; Si -0.89 -0.83 2.21; Si 2.52 0.47 -0.40; O 1.97 1.98 -0.46; Si -2.15 1.50 1.21; Si -1.49 -1.74 -1.94; Si 0.88 -0.01 -3.02; O -1.98 0.42 2.45; O 0.49 -0.80 3.18; Si 2.00 -0.58 2.61; O -3.23 0.97 0.10; O -0.45 -2.95 -1.59; C -1.01 -0.46 -3.26"}, "cell 3": {"from_its_crystal_eV": 0.08, "film's_bonds_changed": {"broken": {"Si–C": 2}}, "neighbours_Å": "O 2.16, O 2.21, C 2.23, C 2.31, O 2.86", "guest's_Bader_charge_e": 1.45, "cell's_moment_μB": 2.0, "guest's_Hirshfeld_moment_μB": 1.73, "highest_filled_level": {"over_the_film's_valence_edge_eV": 3.32, "share_on_the_guest": 0.8}, "lowest_empty_level": {"over_the_film's_valence_edge_eV": 4.5, "share_on_the_guest": 0.1}, "atoms_within_3.6_Å_of_the_guest_xyz": "O 1.59 -0.64 1.31; O -0.73 -1.98 0.66; C 0.17 2.16 0.55; C -2.31 0.00 -0.07; O -1.23 1.78 -1.86; Si -2.39 -1.67 0.52; Si -2.29 0.50 -1.81; O 1.73 -2.37 -0.74; Si -0.28 2.01 2.31; Si -1.10 2.83 -0.57; Si 2.14 -2.12 0.82; O 0.54 0.84 3.13; O -1.63 -0.70 -2.80; Si -2.87 1.28 1.13; O -1.85 1.52 2.41; Si 1.80 2.92 0.43; Si 1.86 -0.06 2.95"}}}, "+1": {"mean_from_its_crystal_eV": {"r²SCAN": 0.35, "r²SCAN+rVV10": 0.26, "PBEsol": 0.75}, "mean_from_the_free_atom_eV": {"r²SCAN": -4.3, "r²SCAN+rVV10": -4.62, "PBEsol": -5.08, "HSE06": -4.16, "DD-PBE0": -3.98}, "r²SCAN_lowest_sites": {"cell 1": {"from_its_crystal_eV": 0.31, "charge_correction_in_that_eV": 0.39, "film's_bonds_changed": {"broken": {"Si–O": 2}, "made": {"Si–Si": 1}}, "neighbours_Å": "O 1.78, O 1.79, O 2.08, O 2.29", "guest's_Bader_charge_e": 1.94, "cell's_moment_μB": 1.0, "guest's_Hirshfeld_moment_μB": 0.92, "highest_filled_level": {"over_the_film's_valence_edge_eV": 0.98, "share_on_the_guest": 0.82}, "lowest_empty_level": {"over_the_film's_valence_edge_eV": 2.94, "share_on_the_guest": 0.77}, "atoms_within_3.6_Å_of_the_guest_xyz": "O 1.56 -0.20 0.82; O -1.13 -1.09 0.86; O -1.36 0.58 -1.46; O -0.24 2.27 -0.08; Si -1.78 2.04 -0.70; O -2.58 1.53 0.60; Si 2.07 -0.52 2.35; Si -2.05 -1.21 2.21; O 1.78 1.99 -2.15; Si -2.18 -0.20 -2.69; O 0.83 -0.64 3.39; Si 0.04 3.38 1.17"}, "cell 2": {"from_its_crystal_eV": 0.79, "charge_correction_in_that_eV": 0.34, "film's_bonds_changed": {"broken": {"Si–C": 1, "Si–O": 1}}, "neighbours_Å": "O 1.80, O 2.18, C 2.18, O 2.20, O 2.21, O 2.37", "guest's_Bader_charge_e": 1.89, "cell's_moment_μB": 1.0, "guest's_Hirshfeld_moment_μB": 0.91, "highest_filled_level": {"over_the_film's_valence_edge_eV": 1.67, "share_on_the_guest": 0.82}, "lowest_empty_level": {"over_the_film's_valence_edge_eV": 3.09, "share_on_the_guest": 0.56}, "atoms_within_3.6_Å_of_the_guest_xyz": "O 1.20 -1.21 0.59; O -1.44 -1.58 -0.39; C -0.57 0.21 -2.09; O -0.30 1.23 1.80; O 1.34 1.53 -0.85; O -1.72 1.61 -0.22; Si -0.86 -1.54 -2.12; Si -1.16 2.43 1.03; Si 0.62 1.51 -2.40; Si -2.20 0.99 -1.69; Si 1.72 -2.75 0.59; Si 1.16 1.45 2.73; Si -3.08 -1.42 0.03; O 1.98 2.32 1.61; Si 2.32 2.55 0.03"}, "cell 3": {"from_its_crystal_eV": -0.06, "charge_correction_in_that_eV": 0.39, "film's_bonds_changed": {"broken": {"Si–C": 2}}, "neighbours_Å": "O 2.11, C 2.12, C 2.15, O 2.23, O 2.60", "guest's_Bader_charge_e": 1.78, "cell's_moment_μB": 1.0, "guest's_Hirshfeld_moment_μB": 0.96, "highest_filled_level": {"over_the_film's_valence_edge_eV": 0.83, "share_on_the_guest": 0.82}, "lowest_empty_level": {"over_the_film's_valence_edge_eV": 2.25, "share_on_the_guest": 0.77}, "atoms_within_3.6_Å_of_the_guest_xyz": "O 1.60 -0.65 1.21; C 0.26 2.01 0.62; C -2.15 -0.08 -0.01; O -0.63 -2.02 0.69; O -1.05 1.62 -1.74; Si -2.21 0.40 -1.79; Si -2.30 -1.77 0.59; Si -1.01 2.75 -0.51; Si -0.19 1.93 2.41; O 1.79 -2.43 -0.73; Si 2.20 -2.15 0.81; O -1.53 -0.80 -2.73; Si -2.78 1.22 1.20; O 0.63 0.74 3.18; O -1.76 1.44 2.48; Si 1.90 2.83 0.48; Si 1.98 -0.10 2.89"}}}, "+2": {"mean_from_its_crystal_eV": {"r²SCAN": 1.32, "r²SCAN+rVV10": 1.21, "PBEsol": 1.97}, "mean_from_the_free_atom_eV": {"r²SCAN": -3.32, "r²SCAN+rVV10": -3.67, "PBEsol": -3.85, "HSE06": -3.54, "DD-PBE0": -3.72}, "r²SCAN_lowest_sites": {"cell 1": {"from_its_crystal_eV": 1.24, "charge_correction_in_that_eV": 1.42, "film's_bonds_changed": "none", "neighbours_Å": "O 2.25, O 2.30, O 2.34, O 2.34, O 2.37, O 2.43", "guest's_Bader_charge_e": 1.65, "cell's_moment_μB": 2.0, "guest's_Hirshfeld_moment_μB": 1.79, "highest_filled_level": {"over_the_film's_valence_edge_eV": 0.68, "share_on_the_guest": 0.86}, "lowest_empty_level": {"over_the_film's_valence_edge_eV": 2.36, "share_on_the_guest": 0.85}, "atoms_within_3.6_Å_of_the_guest_xyz": "O 0.67 2.06 -0.59; O 0.84 -2.11 0.37; O 1.76 -0.21 1.53; O 1.81 0.00 -1.48; O -2.15 -0.92 0.38; O -1.47 0.39 -1.90; Si 1.42 1.53 -1.98; Si 2.30 -1.75 1.11; O -1.22 -2.74 -1.16; Si 0.30 -3.09 -0.87; O -2.95 1.45 -0.03; Si -2.27 -2.53 0.05; Si -2.69 1.58 -1.63; Si -3.48 0.06 0.64"}, "cell 2": {"from_its_crystal_eV": 1.81, "charge_correction_in_that_eV": 1.34, "film's_bonds_changed": "none", "neighbours_Å": "O 2.17, O 2.19, O 2.32, O 2.35, O 2.40, O 2.67", "guest's_Bader_charge_e": 1.63, "cell's_moment_μB": 2.0, "guest's_Hirshfeld_moment_μB": 1.8, "highest_filled_level": {"over_the_film's_valence_edge_eV": 0.5, "share_on_the_guest": 0.88}, "lowest_empty_level": {"over_the_film's_valence_edge_eV": 2.19, "share_on_the_guest": 0.83}, "atoms_within_3.6_Å_of_the_guest_xyz": "O -0.98 -1.00 -1.66; O 1.58 -0.79 1.30; O -0.63 -2.17 0.51; O 0.18 2.06 -1.12; O 1.59 -1.45 -1.06; O 0.55 1.23 2.31; Si -1.04 -2.56 -1.05; Si 2.62 -1.42 0.21; Si 1.78 2.00 -1.67; Si 1.87 0.30 2.53; O 2.52 1.99 -0.23; O 2.07 0.59 -2.43; Si -0.77 -0.68 -3.31"}, "cell 3": {"from_its_crystal_eV": 0.91, "charge_correction_in_that_eV": 1.38, "film's_bonds_changed": {"broken": {"Si–O": 1}, "made": {"Si–O": 1}}, "neighbours_Å": "O 1.95, O 2.19, O 2.25, O 2.29", "guest's_Bader_charge_e": 1.61, "cell's_moment_μB": 2.0, "guest's_Hirshfeld_moment_μB": 1.8, "highest_filled_level": {"over_the_film's_valence_edge_eV": 1.22, "share_on_the_guest": 0.85}, "lowest_empty_level": {"over_the_film's_valence_edge_eV": 2.47, "share_on_the_guest": 0.8}, "atoms_within_3.6_Å_of_the_guest_xyz": "O 1.39 0.02 -1.38; O -0.18 2.16 -0.30; O -0.84 -0.23 2.08; O -2.16 0.76 -0.16; Si -1.83 2.26 -0.72; O -1.20 -2.71 1.25; Si 1.20 3.06 -0.28; Si -1.82 -1.60 2.34; Si 2.72 0.67 -1.91; O -2.98 -1.49 -0.83; Si -3.45 -0.27 0.12"}}}, "+3": {"mean_from_its_crystal_eV": {"r²SCAN": 3.48, "r²SCAN+rVV10": 3.36, "PBEsol": 3.54}, "mean_from_the_free_atom_eV": {"r²SCAN": -1.17, "r²SCAN+rVV10": -1.52, "PBEsol": -2.29, "HSE06": -1.48, "DD-PBE0": -1.47}, "r²SCAN_lowest_sites": {"cell 1": {"from_its_crystal_eV": 3.96, "charge_correction_in_that_eV": 3.02, "film's_bonds_changed": {"broken": {"Si–O": 1}, "made": {"Si–O": 1}}, "neighbours_Å": "O 1.72, O 2.03, O 2.11, O 2.84", "guest's_Bader_charge_e": 2.01, "cell's_moment_μB": 1.0, "guest's_Hirshfeld_moment_μB": 0.98, "highest_filled_level": {"over_the_film's_valence_edge_eV": -1.75, "share_on_the_guest": 0.69}, "lowest_empty_level": {"over_the_film's_valence_edge_eV": 0.14, "share_on_the_guest": 0.79}, "atoms_within_3.6_Å_of_the_guest_xyz": "O 0.14 1.66 -0.44; O 1.74 -0.14 1.04; O -0.39 0.05 2.08; O 0.60 -1.33 -2.44; Si 1.13 -0.35 2.59; O 2.70 -1.47 -0.90; Si -0.47 3.19 -0.14; Si 3.27 -0.68 0.40; O -3.05 1.38 0.55; Si 2.23 -1.08 -2.41; O 2.52 0.53 -2.48"}, "cell 2": {"from_its_crystal_eV": 3.53, "charge_correction_in_that_eV": 2.7, "film's_bonds_changed": {"broken": {"Si–O": 1}, "made": {"Si–O": 1}}, "neighbours_Å": "O 1.78, O 2.04, O 2.08, O 2.08, O 2.08", "guest's_Bader_charge_e": 2.0, "cell's_moment_μB": 1.0, "guest's_Hirshfeld_moment_μB": 0.9, "highest_filled_level": {"over_the_film's_valence_edge_eV": -0.68, "share_on_the_guest": 0.82}, "lowest_empty_level": {"over_the_film's_valence_edge_eV": 1.16, "share_on_the_guest": 0.77}, "atoms_within_3.6_Å_of_the_guest_xyz": "O 1.64 -0.25 -0.65; O -0.17 -0.36 2.00; O -0.98 -1.82 -0.28; O 0.62 1.69 1.04; O -1.66 0.34 -1.21; Si 1.01 0.80 2.42; Si -1.96 -1.27 -1.55; Si 2.93 0.21 0.27; Si -0.19 -3.20 0.22; C 2.52 -0.20 2.06; Si -2.61 1.77 -1.16; Si 1.77 2.85 0.53; O -1.76 2.90 -0.39; O -1.18 -1.69 -2.87; O 3.02 1.85 0.20"}, "cell 3": {"from_its_crystal_eV": 2.94, "charge_correction_in_that_eV": 3.05, "film's_bonds_changed": {"broken": {"Si–O": 1}, "made": {"Si–O": 1}}, "neighbours_Å": "O 1.87, O 2.07, O 2.07, O 2.10", "guest's_Bader_charge_e": 2.07, "cell's_moment_μB": 1.0, "guest's_Hirshfeld_moment_μB": 0.97, "lowest_empty_level": {"over_the_film's_valence_edge_eV": -0.25, "share_on_the_guest": 0.81}, "atoms_within_3.6_Å_of_the_guest_xyz": "O 1.42 -0.03 -1.21; O -0.08 2.04 -0.33; O -0.65 -0.33 1.94; O -1.99 0.60 -0.30; Si -1.75 2.17 -0.81; O -1.07 -2.79 1.13; Si 1.32 2.97 -0.31; Si -1.69 -1.73 2.25; Si -3.35 -0.42 0.04; O -2.86 -1.62 -0.92; Si 2.79 0.58 -1.90; Si -0.63 0.70 3.39; O -0.07 2.12 2.84"}}}}, "doubts": ["Some of these results are doubtful; see the notes after them."], "notes_on_the_results": {"doubts": ["No lower charge than the stablest was tried.", "At charge 0, the cells' sites rank quite differently in DD-PBE0 than in r²SCAN, so the mean there is probably too high, and its levels unsure."]}, "run_times": ["the guest's starting places, by geometry alone, 3 runs: 9 to 11 s each on 4 vCPUs (AMD EPYC 9755).", "relaxations with a learned potential, and not DFT, 24 runs (117 atoms): 3 to 22 s each on one shared H100.", "relaxations at each charge, in r²SCAN at the searches' cutoff, in our DFT code, 3 runs (117 atoms): 158 to 209 s each on one H100.", "single points in r²SCAN, then r²SCAN+rVV10, then PBEsol, with the search for lower states, in our DFT code, 15 runs (116 to 117 atoms): 46 to 440 s each on 8 vCPUs (AMD EPYC, AMD EPYC 9755).", "single points in HSE06, then DD-PBE0, with the search for lower states, in our DFT code, 3 runs (116 atoms): 15 to 24 s each on one H200.", "single points in HSE06, then DD-PBE0, with the search for lower states, in our DFT code, 12 runs (117 atoms): 31 to 52 s each on one H100.", "relaxations of the film with the guest taken out, in r²SCAN at the searches' cutoff, in our DFT code, 3 runs (116 atoms): 313 to 686 s each on 4 vCPUs (AMD EPYC 9755).", "relaxations at each charge, in r²SCAN at the searches' cutoff, in our DFT code (117 atoms): 769 s on 4 vCPUs (AMD EPYC 9755).", "single points in r²SCAN, with the search for lower states, in our DFT code, 2 runs (116 atoms): 56 to 392 s each on 8 vCPUs (AMD EPYC 9755).", "the free atom in r²SCAN, in our DFT code (1 atoms): 245 s on 8 vCPUs (AMD EPYC).", "the free atom in r²SCAN+rVV10, in our DFT code (1 atoms): 95 s on 8 vCPUs (AMD EPYC).", "the free atom in PBEsol, in our DFT code (1 atoms): 60 s on 8 vCPUs (AMD EPYC).", "the free atom in HSE06, in our DFT code (1 atoms): 80 s on 8 vCPUs (AMD EPYC).", "the free atom in DD-PBE0, in our DFT code (1 atoms): 183 s on 8 vCPUs (AMD EPYC 9755).", "the guest's own crystal, relaxed in r²SCAN, in our DFT code (2 atoms): 14 s on 8 vCPUs (AMD EPYC).", "the guest's own crystal, relaxed in r²SCAN+rVV10, in our DFT code (2 atoms): 18 s on 8 vCPUs (AMD EPYC).", "the guest's own crystal, relaxed in PBEsol, in our DFT code (2 atoms): 10 s on 8 vCPUs (AMD EPYC)."]}